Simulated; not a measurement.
{"formula": "Sr3In2Al", "space_group": "Pnma", "property": "plasma frequency and Fermi velocity", "method": {"name": "r²SCAN", "program": "The DFT code and BoltzTraP2 26.3.1", "known_error": "In our tests on 28 metals, its plasma frequencies missed the measured ones by 13% in the median and were mostly too high, most of all in the magnets Fe and FeSn, at 1.7 and 2.6 times the measured."}, "notes": ["BoltzTraP2 interpolated the bands from 320 irreducible k-points. The sums over the Fermi surface are at 300 K, without spin–orbit coupling. The plasma frequency is Drude's, unscreened. All electrons are taken to have one mean free path λ, which isn't calculated. Correlations that make electrons heavier are left out."], "structure": {"cell": {"a": 13.533, "b": 4.651, "c": 13.589}, "sites": [["Sr", "4c", 0.0548, 0.25, 0.1237], ["Sr", "4c", 0.2064, 0.25, 0.7998], ["Sr", "4c", 0.3822, 0.25, 0.0612], ["In", "4c", 0.3038, 0.25, 0.4898], ["In", "4c", 0.4683, 0.25, 0.8147], ["Al", "4c", 0.1298, 0.25, 0.372]], "relaxed_in": "r²SCAN", "starting_structure": "a calculated one from the Alexandria database"}, "values": {"plasma_frequency_eV": 1.65, "rms_fermi_velocity_1e5_m_per_s": 2.66, "resistivity_times_mean_free_path_1e-16_ohm_m2": 56.2, "lowest_plasma_frequency_eV": 0.93, "highest_plasma_frequency_eV": 2.49, "resistivity_times_mean_free_path_along_best_axis_1e-16_ohm_m2": 28.5, "resistivity_times_mean_free_path_along_worst_axis_1e-16_ohm_m2": 122}, "ground_state": {"method": "r²SCAN", "program": "dft", "energy_above_hull_meV_per_atom": 40, "magnetic_order": "none"}, "notes_on_the_results": {"notes": ["The plasma frequency is 2.49 eV along b, 1.03 along a and 0.93 along c, with a root mean square of 1.65. On their own k-mesh, these sums have 0.52 states per eV and atom at the Fermi level.", "The resistivity times λ is 28.5 × 10⁻¹⁶ Ω m² along b, 99.5 along a and 122 along c, with a harmonic mean of 56.2."]}, "run_times": {"this_property": ["r²SCAN single point with band energies, 7 runs (24 atoms, 48 k-points): from 23 s (bands at 60 k-points) to 87 s (bands at 320 k-points) on 16 vCPUs, summing to 6.4 min.", "BoltzTraP2, band interpolation and Boltzmann transport, 4 runs (24 atoms, 14 bands): from 2 s (24 irreducible k-points) to 3 s (320 irreducible k-points) on 4 vCPUs (AMD EPYC), summing to 11 s.", "Together these used 1.7 vCPU-hours."]}}